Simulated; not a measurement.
{"formula": "CdCr2O4", "space_group": "Fd-3m", "property": "relaxed structure and ground state", "method": {"name": "PBE+U (U = 2.8 eV on Cr)", "program": "dft", "in_general": "The crystal is relaxed with density functional theory in a plane-wave PAW code, using PBE+U, with spin. That is PBE, a GGA functional, with Dudarev's U of 2.4 eV on V, 2.8 eV on Cr, 3.9 eV on Mn, 3.5 eV on Fe, 3.32 eV on Co, 6.2 eV on Ni, 4.38 eV on Mo and 6.2 eV on W. DFT starts from a learned potential's guess (PET-MAD or PET-OMat) where that lies near the starting structure, and from the starting structure too where the guess goes far. A few collinear magnetic orders are tried wherever a moment survives, and the relaxation keeps the starting symmetry unless such an order, or an order of the orbitals, lowers it. All this is at 0 K, for perfectly ordered crystals, without zero-point energy, spin–orbit coupling or long-range dispersion forces. Each U acts on the metal's d orbitals, made orthogonal to its neighbours' orbitals. The values are those that Wang et al. use (2021, Sci. Rep. 11, 15496), but we refitted V's, Cr's and Fe's to measured enthalpies, since theirs act on other orbitals and are too strong on these. With a U the d electrons can settle in several states. So where a magnetic ion's electrons have a choice of orbitals, or a magnet has little or no gap, the DFT code searches for the lowest state within the cell. Where its orbitals have less symmetry than the crystal, the atoms are free to follow.", "caveats": ["The reference energies of O₂, F₂, Cl₂ and each metal with a U, and most values of U, were fitted to measured formation enthalpies, which may have included this crystal's."]}, "structure": {"origin_choice": 2, "cell": {"a": 8.718}, "sites": [["Cd", "8a", 0.125, 0.125, 0.125], ["Cr", "16d", 0.5, 0.5, 0.5], ["O", "32e", 0.2687, 0.2687, 0.2687]], "relaxed_in": "PBE+U (U = 2.8 eV on Cr)", "starting_structure": "a measured one from the Crystallography Open Database", "before_relaxation": {"space_group": "Fd-3m", "origin_choice": 2, "cell": {"a": 8.596}, "sites": [["Cd", "8a", 0.125, 0.125, 0.125], ["Cr", "16d", 0.5, 0.5, 0.5], ["O", "32e", 0.2646, 0.2646, 0.2646]]}}, "values": {"volume_Å3_per_atom": 11.83, "density_g_per_cm3": 5.62, "formation_energy_eV_per_atom": -2.099, "band_gap_eV": 2.2, "least_direct_gap_eV": 2.34, "magnetic_order": "ferromagnetic", "net_spin_moment_μB_per_formula_unit": 6.0, "largest_atomic_spin_moment_μB": 2.53}, "measured": ["Measured at an unlisted temperature: a = 8.596 Å (Raccah et al., Journal of Applied Physics, 1966; COD 9012052). The relaxed volume is 4.3% larger. In the measured cell, the relaxed fractional coordinates put every atom within 0.07 Å of its measured place."], "notes_on_the_results": {"notes": ["Relaxed CdCr₂O₄: space group Fd-3m, 14 atoms in the primitive cell, 11.83 Å³ per atom, 5.62 g/cm³", "Neighbours: Cd has 4 O at 2.17 Å [CdO₄ tetrahedron]. Cr has 6 O at 2.03 Å [CrO₆ octahedron, angles 80 to 100°]. O has 3 Cr at 2.03 Å and 1 Cd at 2.17 Å. The shortest Cr–Cr distance is 3.08 Å, Cd–Cr 3.61 Å and Cd–Cd 3.78 Å.", "Formation energy: −2.099 eV per atom, from hcp Cd (space group P6_3/mmc), Cr's fitted energy and O₂'s fitted energy.", "Magnetism: ferromagnetic, with a net moment of 6.00 μB per formula unit (μ₀M = 0.844 T). The moments within atomic spheres, whose radii are about 0.4 of each atom's shortest bond and so grow with it, are Cr 2.53, O −0.04 μB.", "This is the lowest state found from six collinear starts. On the structure relaxed from parallel spins, rougher runs with fewer k-points give the states these energies in meV per Cr, by the share of Cr–Cr pairs that are opposed: parallel, 0; 1/4 at 3.08 Å and half at 5.34 Å, +4.2; 1/3 at 3.08 Å and 2/3 at 5.34 Å, +5.1; 2/3 at 3.08 Å and 1/3 at 5.34 Å, +10.4. With each relaxed and with the full k-points, the best other state lies 3.7 meV per Cr higher. The list leaves out further states, from +12.4 up.", "Occupations of the d shells' natural orbitals, out of 1 for each spin, with U = 2.8 eV on Cr: Cr, majority 0.99 × 2, 0.98, 0.34 × 2 and minority 0.23 × 2, 0.08, 0.07 × 2.", "Band gap (PBE+U): 2.20 eV, from the top of the valence bands at a point near k = (0.72, 0.72, 0.02) in the majority spin to the bottom of the conduction bands at Γ in the other. The least direct gap within one spin is 2.34 eV, at a point near k = (0.9, 0, 0). Here k is in the reciprocal axes of the conventional cell."]}, "run_times": {"this_calculation": ["PBE+U single point, 9 runs: from 2 s (14 atoms, 4×4×4 k-mesh, light settings) to 2.1 min (28 atoms, 108 k-points, spin-polarised) on 4 vCPUs, summing to 3.7 min.", "PBE+U relaxation (14 atoms, 4×4×4 k-mesh, spin-polarised, 4 steps): 37 s on 4 vCPUs (Intel Xeon).", "PBE+U relaxation (28 atoms, 32 k-points, spin-polarised, 4 steps): 23 s on 16 vCPUs (AMD EPYC).", "PBE+U single point with band energies, 3 runs (14 atoms, 6×6×6 k-mesh, spin-polarised): from 19 s (bands at 17 k-points) to 21 s (bands at 33 k-points) on 4 vCPUs (Intel Xeon), summing to 60 s.", "Together these used 27 vCPU-minutes."]}}